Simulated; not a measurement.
{"formula": "Ba3PtS2", "space_group": "Immm", "property": "surface energy and band edges", "of": {"face": "(1 0 3)", "termination": "Ba3PtS2, with Ba3PtS2 at 3.19 Å beneath it as cut"}, "method": {"name": "r²SCAN+rVV10 on a slab, with HSE06 for the band edges that are marked so", "program": "dft", "known_error": "In our tests on ten faces, ionisation energies were on average 0.4 eV off in HSE06 and 0.8 in r²SCAN, and up to 1.1 and 1.7 too low (MgO), and seven faces' affinities 0.3 and 0.4 eV off on average, and up to 0.9 and 1.2; the surface energy is untested."}, "notes": ["The cut breaks 6.6 Ba–S (3.18 to 3.19 Å) and 3.3 Ba–Pt (3.19 Å) bonds per nm², for the two new faces together.", "The slab is bare and stoichiometric. A learned potential (PET-OMat) chose its cut and starting positions, from which r²SCAN+rVV10 relaxed it, with its middle held. A reconstruction may have been missed.", "The remaining notes are on the crystal's structure and ground state.", "The gap in r²SCAN+rVV10 is typically 20 to 30% too narrow, by our tests.", "With spin–orbit coupling a gap in r²SCAN+rVV10 is usually too narrow, so it needn't be nearer the real one than the gap without."], "values": {"surface_energy_J_per_m2": 0.48, "ionisation_energy_eV": 4.44, "electron_affinity_eV": 2.13, "ionisation_energy_hse06_eV": 4.47, "electron_affinity_hse06_eV": 1.92, "gap_at_face_eV": 2.31, "tensile_surface_stress_averaged_over_directions_N_per_m": 0.7, "outer_atoms_move_out_from_slab_middle_A": {"Ba": -0.06, "S": -0.05, "Pt": -0.05}}, "structure": {"cell": {"a": 4.498, "b": 6.372, "c": 13.556}, "sites": [["Ba", "2a", 0, 0, 0], ["Ba", "4i", 0, 0, 0.3329], ["Pt", "2d", 0.5, 0, 0.5], ["S", "4j", 0.5, 0, 0.1674]], "relaxed_in": "r²SCAN+rVV10", "starting_structure": "a calculated one from the Alexandria database", "slab": {"atoms": 42, "thickness_A": 22.3, "surface_cell": {"a": 6.37, "b": 10.08, "gamma": 108.4}}}, "ground_state": {"method": "r²SCAN+rVV10", "program": "dft", "energy_above_hull_meV_per_atom": 61, "magnetic_order": "none"}, "notes_on_the_results": {"notes": ["The values leave out spin–orbit coupling, which takes the crystal's gap from 2.31 to 2.06 eV, and can move both band edges."]}, "run_times": {"this_property": ["The learned potential PET-OMat, first guess at the structure, which DFT may not use (6 atoms): 12 s on 4 vCPUs (AMD EPYC).", "The learned potential PET-OMat, screening and relaxations of candidate slabs, 3 runs (at most 128 atoms): from 26 s (1 face) to 2.8 min (14 faces) on 16 vCPUs, summing to 3.8 min.", "r²SCAN+rVV10 relaxation in a fixed cell, 6 runs (cell with vacuum): from 19 s (30 atoms, 8 k-points, 5 steps) to 40 s (36 atoms, 6 k-points, 4 steps) on 16 vCPUs (Intel Xeon), summing to 2.9 min.", "r²SCAN+rVV10 single point, 6 runs (cell with vacuum): from 18 s (30 atoms, 8 k-points) to 37 s (42 atoms, 8 k-points) on 16 vCPUs (Intel Xeon), summing to 2.4 min.", "r²SCAN+rVV10 single point, 6 runs: from 17 s (6 atoms, 80 k-points) to 37 s (30 atoms, 4 k-points, cell with vacuum) on 4 vCPUs (Intel Xeon), summing to 2.6 min.", "r²SCAN+rVV10 single point with band energies, 3 runs (cell with vacuum): from 62 s (36 atoms, 12 k-points, bands at 16 k-points) to 83 s (42 atoms, 10 k-points, bands at 21 k-points) on 16 vCPUs (Intel Xeon), summing to 3.5 min.", "r²SCAN+rVV10 single point with band energies (6 atoms, 48 k-points, bands at 1 k-point): 8 s on 4 vCPUs (Intel Xeon).", "HSE06 single point with band energies (6 atoms, 48 k-points, bands at 3 k-points): 14 s on 16 vCPUs (AMD EPYC).", "HSE06 single point, 3 runs (cell with vacuum): from 46 s (30 atoms, 4 k-points) to 70 s (24 atoms, 4 k-points) on 16 vCPUs (Intel Xeon), summing to 3.0 min.", "Together these used 4.4 vCPU-hours.", "These runs were for 3 cuts of its faces together."]}}